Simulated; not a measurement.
{"formula": "Cr3Al", "space_group": "Fm-3m", "property": "effective masses", "method": {"name": "r²SCAN without spin–orbit coupling or phonons, as the bare bands' conductivity masses, averaged over each edge's carriers at 300 K", "program": "The DFT code and BoltzTraP2 26.3.1", "known_error": "We have no test on magnets, whose masses depend strongly on the functional."}, "notes": ["The distance to the next band is the least at one k-point, among the states within 0.1 eV of the edge.", "A density-of-states mass is that of one band with both spins which would hold as many carriers.", "The moments are held in their order, which a real crystal may have lost at 300 K. Another order, even of nearly the same energy, can halve or double a heavy mass.", "The remaining notes are on the crystal's structure and ground state.", "r²SCAN puts the magnetic metals Cr, Fe and Co too low in energy beside many of their compounds, so one that has been made can seem unstable, most of all where that element is among its competing phases.", "r²SCAN can choose the wrong magnetic order, or give one to a crystal that really has none."], "caution": "Some of these results are doubtful; see the notes after them.", "structure": {"cell": {"a": 6.003}, "sites": [["Cr", "4a", 0, 0, 0], ["Cr", "8c", 0.25, 0.25, 0.25], ["Al", "4b", 0.5, 0.5, 0.5]], "relaxed_in": "r²SCAN", "starting_structure": "a calculated one from the Open Quantum Materials Database"}, "values": {"electron_mass_mₑ": 1.2, "electron_density_of_states_mass_mₑ": 1.6, "effective_density_of_conduction_states_at_300_K_per_cm3": 5e+19, "conduction_bottom_at": "X", "distance_to_the_next_conduction_band_of_its_spin_eV": 0.08, "distance_to_the_conduction_bottom_of_the_other_spin_eV": 0.19, "hole_mass_mₑ": 0.39, "hole_density_of_states_mass_mₑ": 0.89, "effective_density_of_valence_states_at_300_K_per_cm3": 2.1e+19, "valence_top_at": "Γ", "distance_to_the_next_valence_band_of_its_spin_eV": 0.0, "distance_to_the_valence_top_of_the_other_spin_eV": 0.06}, "ground_state": {"method": "r²SCAN", "program": "dft", "energy_above_hull_meV_per_atom": 23, "magnetic_order": "ferrimagnetic"}, "notes_on_the_results": {"notes": ["Three bands of one spin meet at the valence top, to within 5 meV.", "HSE06 leaves no gap, so the real crystal may be a semimetal without these band edges.", "The remaining notes are on the crystal's structure and ground state.", "Calculated moments can open a gap as narrow as this crystal's in one that is really a metal, as r²SCAN's do in TaSe₂, though a real gap may also be wider."]}, "run_times": {"this_property": ["r²SCAN single point with band energies, 7 runs (4 atoms, 9×9×9 k-mesh, spin-polarised): from 3 s (bands at 1 k-point) to 17 s (bands at 320 k-points) on 4 vCPUs (Intel Xeon), summing to 63 s.", "BoltzTraP2, band interpolation and Boltzmann transport (4 atoms, 9 bands, 702 irreducible k-points): 61 s on 4 vCPUs (AMD EPYC).", "Together these used 8.3 vCPU-minutes."]}}